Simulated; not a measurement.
{"formula": "HoPt2", "space_group": "Fd-3m", "property": "formation and cohesive energy", "units": {"formation energy": "eV per atom"}, "notes": ["The measured volume is a single paper's, mostly at room temperature, and other papers' can differ from it by 1 or 2%.", "These energies are for 0 K, without zero-point motion, and without spin–orbit coupling unless their method names it.", "The starting structure is a measured one from the Crystallography Open Database, with 6 atoms in the primitive cell.", "Our PAW files hold the 4f electrons of Ho in the core, as those of a trivalent ion, so its 4f moments and levels are left out unless a method treats that shell by name.", "A method without structure_from relaxed the crystal itself. Its time sums all of its runs on this crystal, with any search of magnetic orders. A method with structure_from starts from that ground state, whose runs its time leaves out, and so does one with relaxed_again_from, which then relaxes the crystal by its own method. Runs on elements and free atoms, which many crystals share, are mostly left out too. Machines differ, so like runs' times can differ severalfold. K-points are counted before symmetry."], "calculated": {"learned potentials": [{"method": "MACE-MPA-0 (a learned potential that was trained on PBE), at its own relaxed structure and not DFT's", "program": "UPET 0.3.1; MACE 0.3.16; ASE 3.30", "values": {"formation energy": -1.128}, "vCPU_hours": 0.12, "longest_run": "The learned potentials MACE-MPA-0, PET-MAD, PET-OMat and PET-OMATPES, relaxation in each (1 atom): 28 s on 4 vCPUs (AMD EPYC)", "time_is_shared_with": ["PET-OMat"]}, {"method": "PET-OMat (a learned potential that was trained on PBE), at its own relaxed structure and not DFT's", "program": "UPET 0.3.1; MACE 0.3.16; ASE 3.30", "values": {"formation energy": -1.118}, "vCPU_hours": 0.12, "longest_run": "The learned potentials MACE-MPA-0, PET-MAD, PET-OMat and PET-OMATPES, relaxation in each (1 atom): 28 s on 4 vCPUs (AMD EPYC)", "time_is_shared_with": ["MACE-MPA-0"]}], "the local density approximation": [{"method": "LDA", "program": "our DFT code", "notes": ["Its PAW files were made for PBE, and in tests two programs' LDA formation energies typically differed by 0.01 eV per atom, and by 0.02 in oxides."], "values": {"formation energy": -1.146}, "volume_above_measured_percent": -3.0, "vCPU_hours": 0.049, "longest_run": "Our DFT code, LDA relaxation (6 atoms, 7×7×7 k-mesh, 4 steps): 11 s on 4 vCPUs (Intel Xeon)"}], "GGAs": [{"method": "AM05", "program": "VASP 6.6.1", "values": {"formation energy": -1.106}, "volume_above_measured_percent": -1.2}, {"method": "BLYP", "program": "our DFT code", "values": {"formation energy": -1.139}, "volume_above_measured_percent": 8.8, "vCPU_hours": 0.06, "longest_run": "Our DFT code, BLYP relaxation (6 atoms, 7×7×7 k-mesh, 5 steps): 15 s on 4 vCPUs (Intel Xeon)"}, {"method": "PBE", "program": "VASP 6.6.1", "values": {"formation energy": -1.107}, "volume_above_measured_percent": 3.4}, {"method": "PBE", "program": "our DFT code", "values": {"formation energy": -1.105}, "volume_above_measured_percent": 3.4, "vCPU_hours": 0.058, "longest_run": "Our DFT code, PBE relaxation (6 atoms, 7×7×7 k-mesh, 5 steps): 15 s on 4 vCPUs (Intel Xeon)"}, {"method": "PBEsol", "program": "our DFT code", "values": {"formation energy": -1.121}, "volume_above_measured_percent": -0.7, "vCPU_hours": 0.057, "longest_run": "Our DFT code, PBEsol relaxation (6 atoms, 7×7×7 k-mesh, 5 steps): 13 s on 4 vCPUs (Intel Xeon)"}, {"method": "PBEsol", "program": "VASP 6.6.1", "values": {"formation energy": -1.125}, "volume_above_measured_percent": -0.8}, {"method": "revPBE", "program": "our DFT code", "values": {"formation energy": -1.095}, "volume_above_measured_percent": 5.0, "vCPU_hours": 0.23, "longest_run": "Our DFT code, revPBE single point (12 atoms, 216 k-points, spin-polarised, light settings): 57 s on 4 vCPUs (Intel Xeon)"}, {"method": "RPBE", "program": "our DFT code", "values": {"formation energy": -1.09}, "volume_above_measured_percent": 5.6, "vCPU_hours": 0.19, "longest_run": "Our DFT code, RPBE single point (12 atoms, 216 k-points, spin-polarised, light settings): 44 s on 4 vCPUs (Intel Xeon)"}], "GGAs with dispersion forces": [{"method": "BEEF-vdW", "program": "VASP 6.6.1", "notes": ["Its formation energy is from hcp Ho (space group P6_3/mmc) and fcc Pt (space group Fm-3m, ferromagnetic in BEEF-vdW, unlike the real metal)."], "values": {"formation energy": -1.077}, "volume_above_measured_percent": 4.9}, {"method": "optB86b-vdW", "program": "VASP 6.6.1", "values": {"formation energy": -1.13}, "volume_above_measured_percent": 1.1}, {"method": "optB88-vdW", "program": "VASP 6.6.1", "values": {"formation energy": -1.144}, "volume_above_measured_percent": 3.2}, {"method": "PBE+D3", "program": "our DFT code", "values": {"formation energy": -1.094}, "volume_above_measured_percent": 0.1, "vCPU_hours": 0.059, "longest_run": "Our DFT code, PBE+D3 relaxation (6 atoms, 7×7×7 k-mesh, 5 steps): 14 s on 4 vCPUs (Intel Xeon)"}, {"method": "rev-vdW-DF2", "program": "VASP 6.6.1", "values": {"formation energy": -1.129}, "volume_above_measured_percent": 1.4}, {"method": "revPBE+D3", "program": "our DFT code", "values": {"formation energy": -1.057}, "volume_above_measured_percent": -1.1, "vCPU_hours": 0.16, "longest_run": "Our DFT code, revPBE+D3 single point (12 atoms, 216 k-points, spin-polarised, light settings): 28 s on 4 vCPUs (Intel Xeon)"}, {"method": "rVV10", "program": "VASP 6.6.1", "values": {"formation energy": -1.075}, "volume_above_measured_percent": 6.4}, {"method": "vdW-DF-cx", "program": "VASP 6.6.1", "values": {"formation energy": -1.13}, "volume_above_measured_percent": -0.3}, {"method": "vdW-DF2", "program": "VASP 6.6.1", "values": {"formation energy": -1.096}, "volume_above_measured_percent": 12.6}, {"method": "vdW-DF3-opt2", "program": "VASP 6.6.1", "values": {"formation energy": -1.132}, "volume_above_measured_percent": 1.0}, {"method": "BEEF-vdW, with its ensemble's spread", "program": "VASP 6.6.1", "relaxed_again_from": "r²SCAN", "uncertainty_of_the_calculation": {"formation energy": 0.11}, "values": {"formation energy": -1.077}}], "meta-GGAs": [{"method": "LAK", "program": "VASP 6.6.1", "values": {"formation energy": -1.119}, "volume_above_measured_percent": 4.7, "notes_on_the_results": {"notes": ["Its formation energy is from hcp Ho (space group P6_3/mmc, with weak ferromagnetic 5d moments in LAK) and fcc Pt (space group Fm-3m, ferromagnetic in LAK, unlike the real metal)."]}}, {"method": "MS2", "program": "VASP 6.6.1", "values": {"formation energy": -1.114}, "volume_above_measured_percent": -1.2}, {"method": "OFR2", "program": "VASP 6.6.1", "notes": ["In our tests this functional took one or more elements, which it isn't run on, to energies that seem too low by over 0.1 eV per atom. A compound could do the same."], "values": {"formation energy": -1.156}, "volume_above_measured_percent": -0.4}, {"method": "revTPSS", "program": "VASP 6.6.1", "notes": ["In our tests this functional took one or more elements, which it isn't run on, to energies that seem too low by over 0.1 eV per atom. A compound could do the same."], "values": {"formation energy": -1.084}, "volume_above_measured_percent": -0.4}, {"method": "r²SCAN+D3", "program": "our DFT code", "values": {"formation energy": -1.203}, "volume_above_measured_percent": -0.3, "vCPU_hours": 0.16, "longest_run": "Our DFT code, r²SCAN+D3 single point (12 atoms, 256 k-points, spin-polarised, light settings): 22 s on 4 vCPUs (Intel Xeon)"}, {"method": "r²SCAN+D4", "program": "our DFT code", "values": {"formation energy": -1.197}, "volume_above_measured_percent": 0.3, "vCPU_hours": 0.18, "longest_run": "Our DFT code, r²SCAN+D4 single point (12 atoms, 256 k-points, spin-polarised, light settings): 19 s on 4 vCPUs (Intel Xeon)"}, {"method": "SCAN", "program": "VASP 6.6.1", "values": {"formation energy": -1.331}, "volume_above_measured_percent": -1.8, "notes_on_the_results": {"notes": ["Its formation energy is from hcp Ho (space group P6_3/mmc, with weak ferromagnetic 5d moments in SCAN) and fcc Pt (space group Fm-3m, ferromagnetic in SCAN, unlike the real metal)."]}}], "hybrid functionals": [{"method": "B3LYP", "program": "our DFT code", "values": {"formation energy": -1.263}, "volume_above_measured_percent": 5.3, "vCPU_hours": 1.3, "longest_run": "Our DFT code, B3LYP relaxation (6 atoms, 5×5×5 k-mesh, 5 steps): 79 s on 16 vCPUs (AMD EPYC)", "notes_on_the_results": {"notes": ["Its formation energy is from hcp Ho (space group P6_3/mmc, with weak antiferromagnetic 5d moments in B3LYP) and fcc Pt (space group Fm-3m, ferromagnetic in the lowest state that our search found in B3LYP, unlike the real metal)."]}}, {"method": "HSE06", "program": "our DFT code", "values": {"formation energy": -1.221}, "volume_above_measured_percent": 0.7, "notes_on_the_results": {"notes": ["Its formation energy is from hcp Ho (space group P6_3/mmc, with weak ferromagnetic 5d moments in HSE06) and fcc Pt (space group Fm-3m, ferromagnetic in the lowest state that our search found in HSE06, unlike the real metal; the moments lower it by about 40 meV per atom)."]}}, {"method": "HSE06+D3", "program": "our DFT code", "values": {"formation energy": -1.249}, "volume_above_measured_percent": -3.6, "vCPU_hours": 1.2, "longest_run": "Our DFT code, HSE06+D3 single point (6 atoms, 5×5×5 k-mesh, spin-polarised): 89 s on 16 vCPUs (Intel Xeon)", "notes_on_the_results": {"notes": ["Its formation energy is from hcp Ho (space group P6_3/mmc, with weak ferromagnetic 5d moments in HSE06+D3) and fcc Pt (space group Fm-3m, ferromagnetic in the lowest state that our search found in HSE06+D3, unlike the real metal; the moments lower it by about 40 meV per atom)."]}}, {"method": "HSEsol", "program": "our DFT code", "values": {"formation energy": -1.248}, "volume_above_measured_percent": -1.8, "vCPU_hours": 1.1, "longest_run": "Our DFT code, HSEsol relaxation (6 atoms, 5×5×5 k-mesh, 5 steps): 91 s on 16 vCPUs (AMD EPYC)", "notes_on_the_results": {"notes": ["Its formation energy is from hcp Ho (space group P6_3/mmc, with weak ferromagnetic 5d moments in HSEsol) and fcc Pt (space group Fm-3m, ferromagnetic in the lowest state that our search found in HSEsol, unlike the real metal)."]}}, {"method": "PBE0", "program": "our DFT code", "values": {"formation energy": -1.232}, "volume_above_measured_percent": 0.7, "vCPU_hours": 0.99, "longest_run": "Our DFT code, PBE0 relaxation (6 atoms, 5×5×5 k-mesh, 4 steps): 69 s on 16 vCPUs (AMD EPYC)", "notes_on_the_results": {"notes": ["Its formation energy is from hcp Ho (space group P6_3/mmc, with weak ferromagnetic 5d moments in PBE0) and fcc Pt (space group Fm-3m, ferromagnetic in the lowest state that our search found in PBE0, unlike the real metal)."]}}, {"method": "r²SCANh", "program": "our DFT code", "values": {"formation energy": -1.25}, "volume_above_measured_percent": 0.3, "vCPU_hours": 1.5, "longest_run": "Our DFT code, r²SCANh relaxation (6 atoms, 5×5×5 k-mesh, 4 steps): 2.1 min on 16 vCPUs (Intel Xeon)", "notes_on_the_results": {"notes": ["Its formation energy is from hcp Ho (space group P6_3/mmc, with weak ferromagnetic 5d moments in r²SCANh) and fcc Pt (space group Fm-3m, ferromagnetic in the lowest state that our search found in r²SCANh, unlike the real metal)."]}}, {"method": "HSE06, corrected for spin–orbit coupling", "program": "our DFT code", "structure_from": "HSE06", "spin_orbit_shift_from": {"formation energy": "r²SCAN+SOC in VASP"}, "values": {"formation energy": -1.193}, "notes_on_the_results": {"notes": ["Its formation energy is from hcp Ho (space group P6_3/mmc, with weak ferromagnetic 5d moments in HSE06) and fcc Pt (space group Fm-3m, ferromagnetic in the lowest state that our search found in HSE06, unlike the real metal; the moments lower it by about 40 meV per atom)."]}}], "the RPA": [{"method": "RPA", "program": "VASP 6.6.1", "structure_from": "r²SCAN", "uncertainty_of_the_calculation": {"formation energy": 0.06}, "notes": ["The RPA's orbitals, r²SCAN's and not PBEsol's, were chosen here partly because they matched measured energies and volumes slightly better, in tests that may have included this crystal."], "values": {"formation energy": -1.14}}]}, "without_a_value": [{"methods": ["HSE06 in VASP"], "why": "Our set-up doesn't run it."}, {"methods": ["r²SCAN in ABINIT"], "why": "Our set-up doesn't run it."}, {"methods": ["r²SCAN-L in VASP"], "why": "Our set-up doesn't run it."}, {"methods": ["AFQMC on cohesion, on r²SCAN in our DFT code"], "why": "Our set-up doesn't run it: AFQMC isn't set up for Ho, for want of an atomic dataset with which its Hartree–Fock and RPA parts are known to be sound."}, {"methods": ["diffusion Monte Carlo on cohesion, on r²SCAN in our DFT code"], "why": "Our set-up doesn't run it: This tool has no energy for a free atom of Ho."}]}